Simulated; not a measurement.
{"formula": "LiCaAs", "space_group": "Pnma", "property": "band gap", "method": {"name": "HSE06, without phonons or spin–orbit coupling, but for the values that name the coupling", "program": "dft", "known_error": "In our tests on 150 semiconductors to which it gave 1 to 4 eV, HSE06 missed the measured gap by 0.3 eV on average, and was up to about 1 eV too narrow in ionic ones."}, "notes": ["In our tests on 16 gaps under 4 eV, HSE06 with the coupling was 0.2 eV narrower than measured on average, and it can be 1 eV narrower in an ionic crystal."], "structure": {"cell": {"a": 7.225, "b": 4.301, "c": 7.905}, "sites": [["Li", "4c", 0.1468, 0.25, 0.0679], ["Ca", "4c", 0.0153, 0.25, 0.6968], ["As", "4c", 0.268, 0.25, 0.3966]], "relaxed_in": "r²SCAN", "starting_structure": "a calculated one from the Materials Project"}, "values": {"band_gap_eV": 1.84, "gap_type": "direct", "valence_top_at": "Γ", "conduction_bottom_at": "Γ", "least_direct_gap_eV": 1.84, "band_gap_with_spin_orbit_eV": 1.78}, "ground_state": {"method": "r²SCAN", "program": "dft", "energy_above_hull_meV_per_atom": 0, "band_gap_eV": 1.55, "magnetic_order": "none"}, "notes_on_the_results": {"notes": ["The gap with spin–orbit coupling is HSE06's, less the 0.06 eV that the coupling takes from the gap in r²SCAN on this structure."]}, "run_times": {"this_property": ["HSE06 single point with band energies (12 atoms, 54 k-points, bands at 6 k-points): 16 s on 16 vCPUs (AMD EPYC).", "r²SCAN+SOC single point with band energies (12 atoms, 54 k-points, with a search for the band edges over many further k-points): 11 s on 16 vCPUs (AMD EPYC).", "Together these used 7.2 vCPU-minutes.", "Of these, the runs added for a study of the band edges with spin–orbit coupling (methods run: r²SCAN+SOC) used 2.9 vCPU-minutes.", "A calculation may also rest on runs that weren't added for it."]}}